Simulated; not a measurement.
{"formula": "Ba2WO5", "space_group": "Pnma", "property": "core-level shift in X-ray photoemission", "of": {"line": "Ba 3d", "reference": "barium, in space group 229"}, "method": {"name": "r²SCAN without spin–orbit coupling, with a core electron taken out of one atom in a supercell of 64 atoms, and the valence electrons relaxed (ΔSCF). Our own script subtracts the reference crystal's result", "program": "VASP 6.6.1, with our DFT code and pydefect 0.10.1 for a charged supercell's images", "known_error": "In our tests on 16 lines of oxides with a gap, 11 shifts were 0.4 to 1.5 eV above the measured ones, by 1.1 on average, and the others, which were Ti's and those of the narrow-gap Bi₂O₂Se, were up to 0.8 below them."}, "notes": ["The hole leaves the supercell charged. The screening part includes a correction of +0.48 eV for its periodic images, with the electrons' permittivity of 4.1 to 4.4 that our DFT code gives in r²SCAN.", "Counted from the valence band's top, as the known error's measurements of such crystals are too, a shift tells as much of that top as of the atom's charge. Counted from the Fermi level, as most spectra are, the line would lie higher by up to that top's real distance from the conduction band. The top is r²SCAN's, whose error differs between kinds of state, so a small shift between two crystals with unlike tops may be the functional's.", "The sites of Ba are numbered as the structure lists them, and a value without a site is the mean over its atoms.", "A positive shift is a higher binding energy than the reference's. The initial-state part is from the level's depth in the ground state, and the screening part is positive where the hole is screened less well than in the reference. Satellites, vibrations and surfaces are left out.", "The level's depth is from the crystal's own cell, and the screening part from two runs of the supercell with the same settings, with the hole and without. There the hole's atom is a species of its own, and the others may have softer PAW files.", "The reference was calculated at its measured structure.", "The remaining notes are on the crystal's structure and ground state.", "In a wide-gap oxide of Ti, V, Nb, Ta, Mo or W, the gap in r²SCAN is typically 0 to 15% below the measured edge of absorption, by our tests."], "values": {"binding_energy_from_the_valence_band_top_eV": 778.12, "binding_energy_shift_eV": -2.38, "initial_state_part_eV": -4.26, "screening_part_eV": 1.88, "binding_energy_from_the_valence_band_top_by_site_eV": {"Ba1": 778.01, "Ba2": 778.24}, "binding_energy_shift_by_site_eV": {"Ba1": -2.49, "Ba2": -2.26}, "initial_state_part_by_site_eV": {"Ba1": -4.35, "Ba2": -4.17}, "screening_part_by_site_eV": {"Ba1": 1.85, "Ba2": 1.91}, "counted_from": "the valence band's top", "reference_counted_from": "the Fermi level"}, "structure": {"cell": {"a": 7.422, "b": 5.736, "c": 11.533}, "sites": [["Ba", "4c", 0.0218, 0.25, 0.2143], ["Ba", "4c", 0.3229, 0.25, 0.9158], ["W", "4c", 0.322, 0.25, 0.5657], ["O", "4a", 0, 0, 0], ["O", "4c", 0.2251, 0.25, 0.4092], ["O", "4c", 0.4734, 0.25, 0.6947], ["O", "8d", 0.1768, 0.0103, 0.6143]], "relaxed_in": "r²SCAN", "starting_structure": "a calculated one from the Materials Project"}, "ground_state": {"method": "r²SCAN", "program": "our DFT code", "energy_above_hull_meV_per_atom": 0, "magnetic_order": "none"}, "run_times": {"this_property": ["Our DFT code, r²SCAN DFPT permittivity and Born charges with their ground state (32 atoms, 16 k-points, 72-point k-mesh for the field's response in a reduced basis): 10 min on 16 vCPUs (Intel Xeon).", "pydefect, image-charge correction: 3 s on 4 vCPUs (AMD EPYC).", "Its runs, timed or not, include those on its reference."]}}